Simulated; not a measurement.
{"formula": "Li2NiO2", "space_group": "Immm", "property": "large polarons", "method": {"name": "r²SCAN+U (U = 2.4 eV on Ni), by Fröhlich's model and Feynman's solution of it, from the band masses, the Born charges and the vibrations at Γ", "program": "dft", "known_error": "In our tests on six simple semiconductors and halides, the electrons' coupling lay within 20% of the value that follows from measurements in five (listed by Devreese, arXiv:cond-mat/0004497) and was half of it in CuCl (whose measured phonon we took from memory), and holes, edges of d or f bands and compounds of Pb, Bi or Po weren't tested."}, "notes": ["Masses are in electron masses, at the polar phonons' energy from each band edge, and α is the Fröhlich coupling. The model leaves out short-range forces, which can trap a carrier whatever its α.", "Here k is in the reciprocal vectors of the cell that is given.", "The remaining notes are on the crystal's structure and ground state.", "A real form can lie above another if it is made at high pressure or temperature. DFT can also misrank two forms, as r²SCAN puts rutile above anatase, and hcp Co above bcc.", "In a compound of low-spin Fe, Co or Ni without moments, the gap in r²SCAN+U can be too wide as well as too narrow."], "structure": {"cell": {"a": 2.769, "b": 3.738, "c": 8.918}, "sites": [["Li", "4i", 0, 0, 0.2995], ["Ni", "2a", 0, 0, 0], ["O", "4j", 0.5, 0, 0.1423]], "relaxed_in": "r²SCAN+U (U = 2.4 eV on Ni)", "starting_structure": "a measured one from the Crystallography Open Database"}, "values": {"electron_frohlich_coupling": 2.02, "electron_polaron_binding_meV": 164, "electron_polaron_mass_m_e": 2.6, "hole_frohlich_coupling": 3.01, "hole_polaron_binding_meV": 247, "hole_polaron_mass_m_e": 8.0, "mean_longitudinal_polar_phonon_meV": 80}, "ground_state": {"method": "r²SCAN+U", "program": "dft", "energy_above_hull_meV_per_atom": 56, "magnetic_order": "none"}, "notes_on_the_results": {"notes": ["ε∞ is 4.08 and ε₀ is 7.92, and 1/ε∞ − 1/ε₀, as a mean over directions, is 0.117. The longitudinal polar modes that screen most lie between 56 and 92 meV.", "Electrons, at a point near k = (0.28, 0.01, 1): the conductivity mass is 1.6, and α uses ⟨√m⟩² = 1.7. Summed over the polar modes, α is 2.02, and with a mean phonon of 79 meV the length √(ħ/2mω) is 5.3 Å. That is only a few atomic spacings, so the model's values are rough, and the carrier may well trap itself and hop. The polaron is bound by 164 meV, and its mass is 2.6. With the band's anisotropy, the coupling adds to the polaron's mass, to first order, as α = 2.45 would in a round band. By direction and band, the masses run from about 0.85 to 6.9 or more, so one mass stands for them only roughly.", "Holes, at the zone-boundary point k = (0, 0, 1): the conductivity mass is 3.1, and α uses ⟨√m⟩² = 4.0. Summed over the polar modes, α is 3.01, and with a mean phonon of 79 meV the length √(ħ/2mω) is 3.5 Å. The polaron is bound by 247 meV, and its mass is 8.0. With the band's anisotropy, the coupling adds to the polaron's mass, to first order, as α = 4.13 would in a round band. By direction and band, the masses run from about 1.8 to 71 or more, so one mass stands for them only roughly. So heavy a carrier, with so short a length, may really be a small polaron, which this model doesn't describe. Many carriers would lie further from the edge than the band was followed, so the conductivity mass and the polaron's mass are rough. Another valley at the zone-boundary point k = (0.5, 0.5, 0), 0.09 eV further from the gap, is left out.", "Each band within 0.12 eV of an edge is calculated out to 0.4 Å⁻¹ from it, and interpolated smoothly between the calculated directions. The conductivity mass is from the carriers' mean squared speed in those bands, by Boltzmann's weights. Their kT is set to two fifths of the phonons' energy, so that a parabolic band's current would be carried at that energy.", "For the coupling and the range of masses, a band is taken as a parabola in each direction, which understates α and the polaron's mass where it flattens further out. Where it doesn't reach the phonons' energy, the parabola is fitted where it comes nearest to that, and is rough. In the coupling, a split-off band counts by its Boltzmann factor at 300 K, or is left out if it's over 0.04 eV away and flat in some direction. A polaron's mass is the conductivity mass times the factor that Feynman's whole solution gives for the ellipsoid that best fits its band.", "The remaining notes are on the crystal's structure and ground state.", "The crystal lies 56 meV per atom above another structure of this formula, one from the Materials Project in space group P-3m1."]}, "run_times": {"this_property": ["r²SCAN+U DFPT Γ-point phonons, permittivity and Born charges with their ground state (5 atoms, 320 k-points, further k-points of its own for the field's response): 12 s on 16 vCPUs (Intel Xeon).", "r²SCAN+U single point with band energies, 6 runs (5 atoms, 972 k-points): from 6 s (bands at 1 k-point) to 11 s (bands at 17 k-points) on 4 vCPUs, summing to 53 s.", "Together these used 6.7 vCPU-minutes."]}}